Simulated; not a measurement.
{"formula": "Nb5Rh", "space_group": "Cmmm", "property": "plasma frequency and Fermi velocity", "method": {"name": "r²SCAN", "program": "The DFT code and BoltzTraP2 26.3.1", "known_error": "In our tests on 28 metals, its plasma frequencies missed the measured ones by 13% in the median and were mostly too high, most of all in the magnets Fe and FeSn, at 1.7 and 2.6 times the measured."}, "notes": ["BoltzTraP2 interpolated the bands from 822 irreducible k-points. The sums over the Fermi surface are at 300 K, without spin–orbit coupling. The plasma frequency is Drude's, unscreened. All electrons are taken to have one mean free path λ, which isn't calculated. Correlations that make electrons heavier are left out."], "values": {"plasma_frequency_eV": 5.74, "rms_fermi_velocity_1e5_m_per_s": 5.26, "resistivity_times_mean_free_path_1e-16_ohm_m2": 8.52, "lowest_plasma_frequency_eV": 5.48, "highest_plasma_frequency_eV": 6.18, "resistivity_times_mean_free_path_along_best_axis_1e-16_ohm_m2": 7.63, "resistivity_times_mean_free_path_along_worst_axis_1e-16_ohm_m2": 9.28}, "structure": {"cell": {"a": 4.622, "b": 13.671, "c": 3.264}, "sites": [["Nb", "2a", 0, 0, 0], ["Nb", "4i", 0, 0.3356, 0], ["Nb", "4j", 0, 0.1641, 0.5], ["Rh", "2c", 0.5, 0, 0.5]], "relaxed_in": "r²SCAN", "starting_structure": "a calculated one from the Alexandria database"}, "ground_state": {"method": "r²SCAN", "program": "dft", "energy_above_hull_meV_per_atom": 25, "magnetic_order": "none"}, "notes_on_the_results": {"notes": ["The plasma frequency is 6.18 eV along c, 5.54 along a and 5.48 along b, with a root mean square of 5.74.", "The resistivity times λ is 7.63 × 10⁻¹⁶ Ω m² along c, 8.82 along a and 9.28 along b, with a harmonic mean of 8.52."]}, "run_times": {"this_property": ["r²SCAN single point with band energies (6 atoms, 432 k-points, bands at 132 k-points): 10 s on 4 vCPUs (AMD EPYC).", "r²SCAN single point with band energies, 4 runs (6 atoms, 432 k-points): from 7 s (bands at 336 k-points) to 11 s (bands at 822 k-points) on 16 vCPUs (AMD EPYC), summing to 33 s.", "BoltzTraP2, band interpolation and Boltzmann transport, 3 runs (6 atoms, 7 bands): from 7 s (132 irreducible k-points) to 8 s (822 irreducible k-points) on 4 vCPUs (Intel Xeon), summing to 22 s.", "Together these used 11 vCPU-minutes."]}}